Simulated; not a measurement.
{"property": "core-level binding energies and their shifts (XPS)", "surface": "amorphous HfO₂ with 6.7 F per nm²", "species": "NF3 (nitrogen trifluoride), after a reaction on the surface. It is split into NO (with O from the slab, with no bond to the surface) and 3 × F (bonded to the surface's Hf). Within the adsorbate 3 F–N bonds opened. Within the slab 4 Hf–O bonds opened.", "structure_from": "r²SCAN+rVV10 in our DFT code relaxed it, after a search with a learned potential. That search was for the whole adsorbate and met this product on the way, so other products may lie lower, and the barrier to it wasn't calculated. In that functional it lies at -5.13 eV from the clean slab and the free adsorbate.", "series": ["Core levels of the products of the adsorption of fluorinating gases on amorphous HfO₂ with 6.7 F per nm², changing the gas", "Core levels of the products of the adsorption of the compounds MF3 on amorphous HfO₂ with 6.7 F per nm², changing the central atom M"], "slab": "The slab was cut from a glass that the learned potential PET-MAD-S 1.6 quenched from the melt, and that r²SCAN+rVV10 relaxed to zero stress. Its lower part is held, and carries three split water molecules. That potential placed the water, and annealed the slab, and r²SCAN+rVV10 then chose among several forms. The top's F atoms took the places of the hydroxyls from four split water molecules. Here its cell has 55 O, 28 Hf, 11 F, 6 H and N in all, on 1.19 nm², which makes 0.84 of the added species per nm². This is one patch of 1.2 nm² of one glass, whose sites differ from each other and from other patches'. The clean face is metastable, as a rearranged form of a slab of 97 atoms lies about 0.3 eV lower in r²SCAN+rVV10.", "definition": "A binding energy is the energy that takes one electron out of that atom's core shell, with the other electrons relaxed and the nuclei held, as in the main line of an X-ray photoelectron spectrum (XPS). It counts from the clean face's vacuum level, with the substrate's own lines held where they are on the clean face, as spectra are aligned in practice. A measured spectrum counts from the sample's Fermi level, and so lies several eV lower, so it's the distances between the lines here, the substrate's included, that compare with one. A shift is this line less the other, so that a positive one is a higher binding energy. Its initial-state part is the change in the depth of the shell's Kohn–Sham level without a hole, and its final-state part is the rest, which is negative where the hole is better screened. Satellites, multiplets and vibrations are left out.", "method": "Plane-wave PAW DFT in VASP 6.6.1, in r²SCAN, HSE06 and PBEsol, all on that one structure, with a cutoff of 450 eV, real-space projectors, Gaussian smearing of 0.05 eV, the Γ point, and the Coulomb kernel cut off across the vacuum. The PAW files are O, Hf_sv_GW, F, H and N_GW. Each energy is the difference of two self-consistent total energies, with and without the hole (ΔSCF). The hole is spherical and has no spin, and the rest of the core is frozen. The runs have no spin. The electron leaves the slab. Our own classical correction turns the thin slab, with a hole in every cell, into a thick solid with one hole. It treats the hole as a charge in a layered dielectric (after Komsa and Pasquarello, Phys. Rev. Lett. 110, 095505, 2013), whose permittivity is the slab's own answer to a field in r²SCAN. With a hole the bands' fillings are held, with few or no empty bands, so VASP's warnings of too few bands and of their order are expected. The energy is minimised until a step gains under 3 meV, or for at most 16 steps (twice, if those still gain over 30), in PBEsol from the ground state's orbitals, and then in each other functional from the last one's. That aims at the state which grows out of the ground state, though where the hole pulls an empty level down, electrons can drift into it. Charges are Bader's, from critic2, and count the hole's own. They're only a rough guide to a shift, since a hole makes its atom's basin swell, and the border between two atoms of one element moves easily. So a species' gain of Bader electrons overstates what the hole draws from the slab, most of all where its atom is bonded to the surface. A bond here is a distance within about 0.4 Å of the sum of two covalent radii.", "scale": "The calculation gives only differences, so each functional is made to match one measured line of each element, which no shift depends on: F 1s at 694.31 eV in HF gas (as given by Beach, 1985); N 1s at 405.52 eV in NH3 gas (as given by Jana and Herbert, 2023); Hf 4f7/2 at 14.2 eV from the Fermi level in hafnium (as given by the X-Ray Data Booklet), with HSE06 made to match r²SCAN on HfCl4 gas instead; O 1s at 539.9 eV in H2O gas (as given by Ozaki et al., 2016). ", "known_errors": "Our lab check was on OH, water and small molecules on oxides, half of them on TiO₂. r²SCAN missed 14 measured shifts between two lines of one element in one sample by 0.30 eV on average, or 11% of their mean size (HSE06 by 0.31 eV and PBEsol by 0.29 eV), and by 1.1 at most, and had the right sign in 14 of the 14 of 0.2 eV or more. It missed 4 distances between lines of unlike elements by 0.34 eV on average, or 0.16% (HSE06 by 0.26 eV and PBEsol by 0.53 eV), and by 0.5 at most. That met our own marks. It had no case like this one, with such a species on this sort of substrate, so these values' errors may be larger. A transition metal's own line in a compound is less sure: r²SCAN missed 6 measured shifts of Ti, Cr, Fe and Co between gases by 0.45 eV on average, or 18% (HSE06 by 0.30 eV). The scale of Hf is set in a metallic crystal, and carries over to other materials less well. On such scales r²SCAN's binding energies of gases were off from measurements by -0.1 to +0.1 eV for Sn, -1.2 to -0.3 eV for Ti, -1.1 to -0.3 eV for Cr, +0.3 to +0.4 eV for Fe and +0.2 to +0.9 eV for Co (at most 0.3%), and no other element was tested. A distance between such a line and another element's has that error too, and shifts between like compounds should be surer. On the molecules by which we chose the PAW files, r²SCAN's shifts differed on average from those of all-electron PySCF, whose whole core relaxes, by 0.03 eV for F (3%; 8 molecules; 0.01 eV in the final-state part alone), 0.04 eV for N (1%; 8 molecules; 0.02 eV in the final-state part alone), 0.04 eV for Hf (2%; 3 molecules; 0.25 eV in the final-state part alone) and 0.03 eV for O (2%; 8 molecules; 0.05 eV in the final-state part alone). In tests on a few insulators and semiconductors, a line moved by 0.03 eV on average and 0.16 at most with the holes twice as far apart, at the same coverage (21 holes, in PBEsol); by 0.03 eV on average and 0.10 at most with a thicker slab (9 holes, in PBEsol); by 0.01 eV on average and 0.08 at most with a finer k-mesh (15 holes, in PBEsol); by 0.03 eV on average and 0.13 at most with a cutoff of 600 eV and exact projectors (9 holes, in r²SCAN). Between our thin slabs of one compound, the distance of the substrate's own lines from each other varies by up to about 0.4 eV (0.7 in SrTiO₃). No shift of a surface species from a free molecule was checked against measurements, and such a one also has the error of the face's vacuum level. The lines are for this coverage, and include the field of the species in the other cells. In three PBEsol tests outside metals, a quarter of the coverage moved a line by 0.14 to 0.37 eV, or 14 to 27% of the species' change to the vacuum level. A line also depends on its structure: bonds 0.02 Å shorter moved one molecule's Hf 4f by 0.22 eV.", "not_calculated": "The lines of 1 further sort of atom in or beside the species.", "substrate": {"about": "Its own lines are of a hole on one atom near the clean slab's middle, which is only 7 Å under its outermost atoms, moved by their initial-state shifts to the mean of that element's atoms there.", "binding_energy_eV": {"Hf 4f7/2": {"r²SCAN": 21.88, "HSE06": 21.89, "PBEsol": 21.55}, "O 1s": {"r²SCAN": 535.63, "HSE06": 535.63, "PBEsol": 535.78}}, "standard_deviation_of_those_atoms'_levels_in_r²SCAN_eV": {"Hf": 0.26, "O": 0.31}, "electronic_permittivity_in_the_slab's_middle_in_r²SCAN": 4.3, "change_of_the_vacuum_level_from_the_clean_face's_in_r²SCAN_eV": -0.43}, "lines": [{"line": "F 1s", "atom": "F1", "which_is": "F, bonded to 4 Hf of the surface", "atoms_like_it_with_itself": 1, "bond_lengths_ang": {"surface Hf": [2.16, 2.41, 2.55, 2.72]}, "height_over_the_clean_face's_outermost_heavy_atom_ang": -3.5, "binding_energy_eV": {"r²SCAN": 691.27, "HSE06": 691.21, "PBEsol": 691.19}, "shifts": [{"from": "free NF3's F bonded to N", "eV": {"r²SCAN": -3.52, "HSE06": -3.64, "PBEsol": -3.59}, "initial-state_part_in_r²SCAN_eV": -1.46, "final-state_part_in_r²SCAN_eV": -2.06}], "in_r²SCAN": {"bader_charge_without_and_with_the_hole_e": [-0.8, -0.05], "species'_gain_of_bader_electrons_with_the_hole": 0.26, "correction_for_the_hole's_images_already_included_eV": 2.34}}, {"line": "N 1s", "atom": "N2", "which_is": "N, bonded to O of the surface", "atoms_like_it_with_itself": 1, "bond_lengths_ang": {"surface O": [1.09]}, "height_over_the_clean_face's_outermost_heavy_atom_ang": -0.2, "binding_energy_eV": {"r²SCAN": null, "HSE06": null, "PBEsol": null}}, {"line": "F 1s", "atom": "F3", "which_is": "F, bonded to Hf of the surface", "atoms_like_it_with_itself": 2, "bond_lengths_ang": {"surface Hf": [2.03]}, "height_over_the_clean_face's_outermost_heavy_atom_ang": -1.4, "binding_energy_eV": {"r²SCAN": 689.99, "HSE06": 689.93, "PBEsol": 690.01}, "shifts": [{"from": "free NF3's F bonded to N", "eV": {"r²SCAN": -4.81, "HSE06": -4.92, "PBEsol": -4.76}, "initial-state_part_in_r²SCAN_eV": -2.65, "final-state_part_in_r²SCAN_eV": -2.16}], "in_r²SCAN": {"bader_charge_without_and_with_the_hole_e": [-0.69, 0.01], "species'_gain_of_bader_electrons_with_the_hole": 0.29, "range_of_the_like_atoms'_initial-state_shifts_from_this_one_eV": [0.0, 0.3], "correction_for_the_hole's_images_already_included_eV": 2.62}}, {"line": "Hf 4f7/2", "atom": "Hf4", "which_is": "surface Hf bonded to 4 O and F, and to 2 F of the species", "atoms_like_it_with_itself": 1, "bond_lengths_ang": {"O": [2.04, 2.06, 2.1, 2.11], "F": [2.04], "species F": [2.03, 2.72]}, "height_over_the_clean_face's_outermost_heavy_atom_ang": -3.3, "binding_energy_eV": {"r²SCAN": 22.27, "HSE06": 22.27, "PBEsol": 21.91}, "shifts": [{"from": "the substrate's own line", "eV": {"r²SCAN": 0.39, "HSE06": 0.38, "PBEsol": 0.36}, "initial-state_part_in_r²SCAN_eV": 0.15, "final-state_part_in_r²SCAN_eV": 0.24}], "in_r²SCAN": {"bader_charge_without_and_with_the_hole_e": [2.69, 2.87], "correction_for_the_hole's_images_already_included_eV": 2.38}}, {"line": "O 1s", "atom": "O5", "which_is": "surface O bonded to N of the species", "atoms_like_it_with_itself": 1, "bond_lengths_ang": {"species N": [1.09]}, "height_over_the_clean_face's_outermost_heavy_atom_ang": 0.8, "binding_energy_eV": {"r²SCAN": null, "HSE06": null, "PBEsol": null}}, {"line": "Hf 4f7/2", "atom": "Hf6", "which_is": "surface Hf bonded to 6 O, and to F of the species", "atoms_like_it_with_itself": 2, "bond_lengths_ang": {"O": [2.03, 2.06, 2.09, 2.1, 2.14, 2.3], "species F": [2.55]}, "height_over_the_clean_face's_outermost_heavy_atom_ang": -3.8, "binding_energy_eV": {"r²SCAN": 22.47, "HSE06": 22.49, "PBEsol": 22.1}, "shifts": [{"from": "the substrate's own line", "eV": {"r²SCAN": 0.59, "HSE06": 0.6, "PBEsol": 0.55}, "initial-state_part_in_r²SCAN_eV": 0.52, "final-state_part_in_r²SCAN_eV": 0.07}], "in_r²SCAN": {"bader_charge_without_and_with_the_hole_e": [2.64, 2.78], "correction_for_the_hole's_images_already_included_eV": 2.32}}, {"line": "Hf 4f7/2", "atom": "Hf7", "which_is": "surface Hf bonded to 3 O and 2 F, and to F of the species", "atoms_like_it_with_itself": 1, "bond_lengths_ang": {"O": [1.97, 2.02, 2.02], "F": [2.08, 2.14], "species F": [2.16]}, "height_over_the_clean_face's_outermost_heavy_atom_ang": -3.4, "binding_energy_eV": {"r²SCAN": 23.04, "HSE06": 23.1, "PBEsol": 22.63}, "shifts": [{"from": "the substrate's own line", "eV": {"r²SCAN": 1.16, "HSE06": 1.21, "PBEsol": 1.08}, "initial-state_part_in_r²SCAN_eV": 0.9, "final-state_part_in_r²SCAN_eV": 0.26}], "in_r²SCAN": {"bader_charge_without_and_with_the_hole_e": [2.67, 2.83], "correction_for_the_hole's_images_already_included_eV": 2.34}}], "agreement_of_the_functionals": {"shifts_whose_sign_they_agree_on": 5, "shifts_whose_sign_they_disagree_on": 0, "their_mean_span": "0.10 eV, or 5% of the shifts' mean size"}, "clean_face's_top_atoms'_binding_energies_in_r²SCAN_eV": ["F bonded to 2 Hf, 1.6 Å deep: 691.22", "Hf bonded to 5 O and F, 3.2 Å deep: 22.53", "O bonded to 3 Hf, 2.7 Å deep: 535.73", "F bonded to Hf, 0.0 Å deep: 690.53", "Hf bonded to 6 O and F, 3.5 Å deep: 22.35", "Hf bonded to 5 F and O, 1.8 Å deep: 23.44", "Hf bonded to 3 O and 4 F, 2.7 Å deep: 22.87", "Hf bonded to 4 O and 2 F, 3.4 Å deep: 22.77"], "structure": {"about": "In Å, with z along the outward normal. The atoms with lines are numbered, and the rest of the species and the slab's nearest atoms follow.", "cell_ang": [[11.045, 0.0, 0.0], [-0.301, 10.819, 0.0], [0.0, 0.0, 24.0]], "atoms": ["F1 0.00 0.00 0.00", "N2 -1.04 4.56 3.29", "F3 0.30 3.40 2.09", "Hf4 -0.22 2.70 0.26", "O5 -0.80 4.27 4.31", "Hf6 2.53 0.04 -0.30", "Hf7 -0.25 -2.14 0.13", "F -2.81 3.82 2.94", "O -0.80 -1.67 -1.71", "O 0.63 -3.91 -0.29", "O 1.70 -1.74 0.46", "O 1.72 1.85 0.12", "O 0.81 4.10 -0.81", "F -1.89 2.13 1.29", "O -0.97 1.87 -1.47", "O 4.27 0.03 0.79", "F -0.93 -2.96 1.91", "Hf -3.36 3.85 0.94", "O 3.77 1.34 -1.37", "O -1.59 4.26 -0.04", "O 1.67 -0.40 -2.21", "F -2.23 -1.48 0.62", "O 3.76 -1.70 -1.16", "Hf -0.32 0.20 -2.38", "F -2.81 5.93 1.55", "F -5.16 4.91 1.78", "F -4.73 2.23 1.51", "O -2.20 6.74 -1.42", "Hf 2.61 -3.44 -0.50", "Hf -0.63 5.44 -1.49", "Hf 2.71 3.32 -1.12", "Hf 5.27 -1.71 0.30"]}, "run_times": ["the ground state of a slab in VASP, in PBEsol and then r²SCAN and then HSE06, with its answer to a field (101 atoms): 2,418 s on 16 vCPUs (AMD EPYC).", "a core hole of a slab in VASP, in PBEsol and then r²SCAN and then HSE06, 7 runs (101 atoms): 1,180 to 1,874 s each on 16 vCPUs (AMD EPYC, Intel Xeon).", "a core hole of a slab in VASP, in r²SCAN and then HSE06, 2 runs (101 atoms): 1,878 to 2,551 s each on 16 vCPUs (AMD EPYC)."]}